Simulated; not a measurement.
{"series": "Core levels of the products of the adsorption of the compounds MMe3 on Si(100)-(2×1), with one H on each dimer atom", "what_changes": "the central atom M", "about": "These values are gathered from the members' own records, and the series may have further members that aren't given here. A pair of members is compared in the methods that have both. The methods disagree on it if two put it in opposite orders, each by more than any stated margin, and it's otherwise too close to tell if one is within that margin. Signs are counted likewise. A percentage is null where the mean size is within the margin. Agreement between methods doesn't show that they're right.", "quantities": [{"quantity": "shift of the named atom's line from the free molecule's, in eV", "methods_and_checks": ["Plane-wave PAW DFT in VASP 6.6.1, as the difference of total energies with and without a core hole, corrected on a surface for the hole's periodic images. Each functional takes the same structure, which r²SCAN+rVV10 in our DFT code relaxed, mostly from a learned potential's proposal. Each element's binding energies are tied to one measured line, so the functionals' agreement on their size shows little, and it's their changes between members that test them. The runs have a frozen core, and on our test molecules r²SCAN's 2p shifts of Al, Si, P and S were on average 6 to 7% larger than all-electron PySCF's, by up to 0.6 eV, and some metals' were off by as large a share or more. A small shift whose initial- and final-state parts nearly cancel can be off by a larger one. A member with unlike atoms of an element gives the sort that its note names. Unless the quantity names an element, that atom can be of another element from one member to the next, as the one that binds comes first. Outside metals each face has its own zero, its vacuum level, so a change of binding energy between faces includes that of their potentials, and spectra wouldn't show it as it stands. Members can differ in their site and coverage, and their own records have the known errors."], "members": [{"member": "GaMe3", "note": "2p3/2 of Ga in C2H6Ga, bonded to 2 C, and to Si of the surface; counted from free GaMe3's Ga bonded to 3 C; its sort is unchecked against measurements", "r²SCAN": -1.18, "HSE06": -1.18, "PBEsol": -1.24}, {"member": "InMe3", "note": "3d5/2 of In in CH3In, bonded to C, and to 2 Si of the surface; counted from free InMe3's In bonded to 3 C; its sort is unchecked against measurements", "r²SCAN": -1.36, "HSE06": -1.35, "PBEsol": -1.47}], "agreement": {"margin": 0.1, "all methods": {"on_each_member's_sign": {"agree": 2, "disagree": 0}, "on_each_pair's_order": {"agree": 1, "disagree": 0}}, "HSE06 against r²SCAN": {"on_each_member's_sign": {"agree": 2, "disagree": 0}, "on_each_pair's_order": {"agree": 1, "disagree": 0}, "mean_difference": 0.005, "mean_absolute_difference_as_percent_of_the_mean_size": 0.4, "mean_absolute_difference_in_changes_between_members_as_percent_of_their_mean_size": 5.6}, "PBEsol against r²SCAN": {"on_each_member's_sign": {"agree": 2, "disagree": 0}, "on_each_pair's_order": {"agree": 1, "disagree": 0}, "mean_difference": -0.085, "mean_absolute_difference_as_percent_of_the_mean_size": 6.7, "mean_absolute_difference_in_changes_between_members_as_percent_of_their_mean_size": 27.8}}}, {"quantity": "C 1s binding energy from the clean face's vacuum level, in eV", "methods_and_checks": ["Plane-wave PAW DFT in VASP 6.6.1, as the difference of total energies with and without a core hole, corrected on a surface for the hole's periodic images. Each functional takes the same structure, which r²SCAN+rVV10 in our DFT code relaxed, mostly from a learned potential's proposal. Each element's binding energies are tied to one measured line, so the functionals' agreement on their size shows little, and it's their changes between members that test them. The runs have a frozen core, and on our test molecules r²SCAN's 2p shifts of Al, Si, P and S were on average 6 to 7% larger than all-electron PySCF's, by up to 0.6 eV, and some metals' were off by as large a share or more. A small shift whose initial- and final-state parts nearly cancel can be off by a larger one. A member with unlike atoms of an element gives the sort that its note names. Unless the quantity names an element, that atom can be of another element from one member to the next, as the one that binds comes first. Outside metals each face has its own zero, its vacuum level, so a change of binding energy between faces includes that of their potentials, and spectra wouldn't show it as it stands. Members can differ in their site and coverage, and their own records have the known errors."], "members": [{"member": "GaMe3", "note": "1s of C in CH3, bonded to 3 H, and to Si of the surface; its sort is unchecked against measurements", "r²SCAN": 289.09, "HSE06": 289.1, "PBEsol": 289.06}, {"member": "InMe3", "note": "1s of C in CH3, bonded to 3 H, and to Si of the surface; its sort is unchecked against measurements", "r²SCAN": 288.92, "HSE06": 288.94, "PBEsol": 288.91}], "agreement": {"margin": 0.1, "all methods": {"on_each_member's_sign": {"agree": 2, "disagree": 0}, "on_each_pair's_order": {"agree": 1, "disagree": 0}}, "HSE06 against r²SCAN": {"on_each_member's_sign": {"agree": 2, "disagree": 0}, "on_each_pair's_order": {"agree": 1, "disagree": 0}, "mean_difference": 0.015, "mean_absolute_difference_as_percent_of_the_mean_size": 0.0, "mean_absolute_difference_in_changes_between_members_as_percent_of_their_mean_size": 5.9}, "PBEsol against r²SCAN": {"on_each_member's_sign": {"agree": 2, "disagree": 0}, "on_each_pair's_order": {"agree": 1, "disagree": 0}, "mean_difference": -0.02, "mean_absolute_difference_as_percent_of_the_mean_size": 0.0, "mean_absolute_difference_in_changes_between_members_as_percent_of_their_mean_size": 11.8}}}, {"quantity": "shift from the substrate's own line, of a surface atom that the species has changed, in eV", "methods_and_checks": ["Plane-wave PAW DFT in VASP 6.6.1, as the difference of total energies with and without a core hole, corrected on a surface for the hole's periodic images. Each functional takes the same structure, which r²SCAN+rVV10 in our DFT code relaxed, mostly from a learned potential's proposal. Each element's binding energies are tied to one measured line, so the functionals' agreement on their size shows little, and it's their changes between members that test them. The runs have a frozen core, and on our test molecules r²SCAN's 2p shifts of Al, Si, P and S were on average 6 to 7% larger than all-electron PySCF's, by up to 0.6 eV, and some metals' were off by as large a share or more. A small shift whose initial- and final-state parts nearly cancel can be off by a larger one. A member with unlike atoms of an element gives the sort that its note names. Unless the quantity names an element, that atom can be of another element from one member to the next, as the one that binds comes first. Outside metals each face has its own zero, its vacuum level, so a change of binding energy between faces includes that of their potentials, and spectra wouldn't show it as it stands. Members can differ in their site and coverage, and their own records have the known errors."], "members": [{"member": "GaMe3", "note": "2p3/2 of surface Si bonded to H and 2 Si, and to C of the species; its sort is unchecked against measurements", "r²SCAN": 0.55, "HSE06": 0.53, "PBEsol": 0.44}, {"member": "InMe3", "note": "2p3/2 of surface Si bonded to H and Si, and to 2 C of the species; its sort is unchecked against measurements", "r²SCAN": 1.0, "HSE06": 0.96, "PBEsol": 0.84}], "agreement": {"margin": 0.1, "all methods": {"on_each_member's_sign": {"agree": 2, "disagree": 0}, "on_each_pair's_order": {"agree": 1, "disagree": 0}}, "HSE06 against r²SCAN": {"on_each_member's_sign": {"agree": 2, "disagree": 0}, "on_each_pair's_order": {"agree": 1, "disagree": 0}, "mean_difference": -0.03, "mean_absolute_difference_as_percent_of_the_mean_size": 3.9, "mean_absolute_difference_in_changes_between_members_as_percent_of_their_mean_size": 4.4}, "PBEsol against r²SCAN": {"on_each_member's_sign": {"agree": 2, "disagree": 0}, "on_each_pair's_order": {"agree": 1, "disagree": 0}, "mean_difference": -0.135, "mean_absolute_difference_as_percent_of_the_mean_size": 17.4, "mean_absolute_difference_in_changes_between_members_as_percent_of_their_mean_size": 11.1}}}]}